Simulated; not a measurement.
{"formula": "Tl3SrMn2Cl9", "space_group": "P-3m1", "property": "relaxed structure and formation energy", "method": {"name": "r²SCAN+U+rVV10 (U = 1.7 eV on Mn)", "program": "our DFT code", "known_error": "On oxides and halides with a U in our tests, it missed measured formation enthalpies by 0.03 eV per atom and volumes by 2% on average. Its competing phases and elements may have used any of our builds. Put on one zero, their energies agreed within 0.13 meV per atom in nine of ten, but about one magnetic run in fifty ended in another state."}, "notes": ["A learned potential took the relaxation's first steps, and DFT finished it. No distortion of lower symmetry was looked for, except any that an order of spins or orbitals brings, so the crystal may be unstable against one.", "The values with spin–orbit coupling rest on a further run, with no atom moved and the spins started along c. All the others leave it out. In our tests on six compounds, our DFT code and VASP differed by 0.01 eV per atom on average in the coupling's effect on the formation energy.", "The hull is built from a list of measured and predicted phases of these elements, in the same method. Most of those were relaxed by a learned potential and then loosely by DFT, which in a few left the potential's cell as it was.", "The energies of the metals with a U, and of O₂, F₂ and Cl₂, each have a shift that is fitted to measured formation enthalpies.", "A label such as Tl1 counts that element's sites, in the structure's order.", "Our list of phases has no other structure of this formula, so none was compared.", "In our tests on five chlorides and bromides, the gap in r²SCAN with a U was up to 1.5 eV too narrow.", "With spin–orbit coupling a gap in r²SCAN+U+rVV10 is usually too narrow, so it needn't be nearer the real one than the gap without.", "r²SCAN+U+rVV10 can choose the wrong magnetic order, or give one to a crystal that really has none."], "values": {"formation_energy_eV_per_atom": -1.658, "energy_above_hull_meV_per_atom": 58, "band_gap_eV": 3.95, "gap_is_direct": false, "least_direct_gap_eV": 3.97, "density_g_per_cm3": 4.44, "volume_Å3_per_atom": 28.15, "magnetic_order": "antiferromagnetic", "kind_of_order_is_decided_in_this_method": true, "net_moment_μB_per_formula_unit": 0.0, "formation_energy_with_spin_orbit_eV_per_atom": -1.618, "band_gap_with_spin_orbit_eV": 3.62, "dimensions_of_bonding": 3, "is_polar": false, "nearest_neighbours_Å": {"Mn–Cl": 2.45, "Sr–Cl": 2.81, "Tl–Cl": 3.26}, "neighbours": {"Tl1": "12 Cl (6 at 3.55 and 6 at 3.60 Å) [TlCl₁₂ cuboctahedron]", "Tl2": "9 Cl (3 at 3.26 and 6 at 3.61 Å)", "Sr": "6 Cl at 2.81 Å [SrCl₆ octahedron, angles 81 to 99°]", "Mn": "6 Cl (3 at 2.45 and 3 at 2.57 Å) [MnCl₆ octahedron]", "Cl1": "2 Mn at 2.57 Å (180° apart) and 4 Tl (2 at 3.26 and 2 at 3.60 Å)", "Cl2": "1 Mn at 2.45 Å, 1 Sr at 2.81 Å and 3 Tl (1 at 3.55 and 2 at 3.61 Å)"}, "lowest_mixture_of_other_formulas": [{"formula": "TlMnCl3", "space_group": "Pnma", "share_of_atoms": 0.667, "formation_energy_eV_per_atom": -1.48, "structure_is_from": "the Materials Project"}, {"formula": "TlSr2Cl5", "space_group": "P2_1/c", "share_of_atoms": 0.267, "formation_energy_eV_per_atom": -2.442, "structure_is_from": "the Materials Project"}, {"formula": "TlCl", "space_group": "Pm-3m", "share_of_atoms": 0.067, "formation_energy_eV_per_atom": -1.158, "structure_is_from": "the Materials Project"}], "energy_above_that_mixture_meV_per_atom": 58}, "structure": {"cell": {"a": 7.192, "c": 9.427}, "sites": [["Tl", "1a", 0, 0, 0], ["Tl", "2d", "1/3", "2/3", 0.2671], ["Sr", "1b", 0, 0, 0.5], ["Mn", "2d", "1/3", "2/3", 0.8393], ["Cl", "3e", 0.5, 0, 0], ["Cl", "6i", 0.1688, 0.8312, 0.6971]], "relaxed_in": "r²SCAN+U+rVV10 (U = 1.7 eV on Mn)", "before_relaxation": {"source": "a calculated one from the Alexandria database", "space_group": "P-3m1", "cell": {"a": 7.319, "c": 9.538}, "sites": [["Tl", "1a", 0, 0, 0], ["Tl", "2d", "1/3", "2/3", 0.2579], ["Sr", "1b", 0, 0, 0.5], ["Mn", "2d", "1/3", "2/3", 0.8338], ["Cl", "3e", 0.5, 0, 0], ["Cl", "6i", 0.1699, 0.8301, 0.6967]]}}, "notes_on_the_results": {"notes": ["Through its 12 Cl, Tl1 shares faces with 6 Tl, 2 Sr and 6 Mn, and corners with 6 Tl. Through its 9 Cl, Tl2 shares faces with 3 Tl and 4 Mn, edges with 3 Sr, and corners with 9 Tl. Through its 6 Cl, Sr shares faces with 2 Tl, edges with 6 Tl, and corners with 6 Mn. Through its 6 Cl, Mn shares faces with 7 Tl, and corners with 3 Sr and 3 Mn (Mn–Cl–Mn 180°).", "The formation energy is relative to hcp Tl, fcc Sr (ferromagnetic in r²SCAN+rVV10, unlike the real metal; the moments lower that metal by about 8 meV per Sr atom), Mn's fitted energy and Cl₂'s fitted energy.", "Occupations of the d shells' natural orbitals, out of 1 for each spin, with U = 1.7 eV on Mn: Mn, majority 1.00 × 3, 0.99 × 2 and minority 0.10 × 2, 0.03 × 3.", "The band gap is indirect, from A to L. The least direct gap lies at L."]}, "run_times": {"relaxation_and_ground_state": ["The learned potential PET-OMat, first guess at the structure, which DFT may not use (15 atoms): 9 s on 4 vCPUs (Intel Xeon).", "Our DFT code, r²SCAN+U+rVV10 single point, 7 runs (spin-polarised): from 15 s (15 atoms, 18 k-points, light settings) to 26 s (30 atoms, 9 k-points, light settings) on 4 vCPUs (Intel Xeon), summing to 2.4 min.", "Our DFT code, r²SCAN+U+rVV10 single point, 4 runs (30 atoms, spin-polarised, light settings): from 9 s (18 k-points) to 18 s (24 k-points) on 16 vCPUs (Intel Xeon), summing to 56 s.", "Our DFT code, r²SCAN+U+rVV10 relaxation, 3 runs (15 atoms, spin-polarised): from 9 s (36 k-points, 5 steps) to 20 s (108 k-points, 4 steps) on 16 vCPUs (Intel Xeon), summing to 44 s.", "Our DFT code, r²SCAN+U+rVV10 single point with band energies, 2 runs (15 atoms, 108 k-points, spin-polarised): 21 s (bands at 8 k-points) and 28 s (bands at 25 k-points) on 16 vCPUs (Intel Xeon).", "Our DFT code, r²SCAN+U+rVV10 single point with band energies (15 atoms, 18 k-points, bands at 8 k-points, spin-polarised): 44 s on 4 vCPUs (Intel Xeon).", "Our DFT code, r²SCAN+U+rVV10+SOC single point with band energies, 2 runs (15 atoms, 18 k-points): 28 s (bands at 8 k-points) and 57 s (with a search for the band edges over many further k-points) on 16 vCPUs (Intel Xeon).", "Together these used 75 vCPU-minutes."]}}